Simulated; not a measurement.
{"series": "Gases in amorphous MgSiO₃", "what_changes": "the gas", "about": "These values are gathered from the members' own records, and the series may have further members that aren't given here. A pair of members is compared in the methods that have both. The methods disagree on it if two put it in opposite orders, each by more than any stated margin, and it's otherwise too close to tell if one is within that margin. Signs are counted likewise. A percentage is null where the mean size is within the margin. Agreement between methods doesn't show that they're right.", "quantities": [{"quantity": "the energy of solution at the lowest site, above the free gas, in eV", "methods_and_checks": ["Plane-wave PAW DFT in VASP 6.6.1, at Γ, as medians over up to five periodic amorphous cells of about 100 to 150 atoms, each with one whole, neutral molecule or atom of the gas. The cells were quenched by a learned potential, or built by bond switching with an assumed chemistry, and then relaxed by DFT. A learned potential proposed the sites and paths, with N₂ standing in for O₂ and NO, and r²SCAN+rVV10 converged those that decide. The other methods are single points at its structures, and r²SCAN alone lacks long-range dispersion. There is no zero-point or thermal term. Only the whole gas is followed. One that reacts with a film may be held more tightly, or pass through in another form, which these values leave out. r²SCAN+rVV10's medians, with zero-point energy, were compared with measurements by marks that were set beforehand. For He, Ne, H₂, O₂, Ar and N₂ in plain, melt-quenched amorphous SiO₂ they're 0.07 eV from silica glass's heats of solution on average, and five bind too strongly. That passes the mark of 0.1 eV, but is 64% of their mean size, so it shows little more than that they're small. SiO₂ of ordinary density that was built by bond switching does the same. No other member was checked."], "members": [{"member": "He", "note": "In 5 of 5 cells, r²SCAN+rVV10 gives 0.03, -0.03, 0.09, -0.03 and 0.01.", "r²SCAN+rVV10": 0.01, "rev-vdW-DF2": 0.04, "PBE0-D3(BJ)": 0.02, "r²SCAN": 0.07}, {"member": "Ne", "note": "In 5 of 5 cells, r²SCAN+rVV10 gives -0.04, -0.14, 0.08, -0.13 and -0.05. Doubts: the film settled round the gas.", "r²SCAN+rVV10": -0.05, "rev-vdW-DF2": 0.07, "PBE0-D3(BJ)": 0.08, "r²SCAN": 0.08}, {"member": "Ar", "note": "In 5 of 5 cells, r²SCAN+rVV10 gives 0.18, -0.06, 0.69, 0.26 and 0.41.", "r²SCAN+rVV10": 0.26, "rev-vdW-DF2": 0.47, "PBE0-D3(BJ)": 0.31, "r²SCAN": 0.53}, {"member": "Kr", "note": "In 5 of 5 cells, r²SCAN+rVV10 gives 0.34, 0.01, 1.11, 0.64 and 0.76. Doubts: the film settled round the gas.", "r²SCAN+rVV10": 0.64, "rev-vdW-DF2": 0.84, "PBE0-D3(BJ)": 0.61, "r²SCAN": 0.98}, {"member": "H₂", "note": "In 5 of 5 cells, r²SCAN+rVV10 gives -0.14, -0.14, 0.03, -0.14 and -0.09.", "r²SCAN+rVV10": -0.14, "rev-vdW-DF2": -0.08, "PBE0-D3(BJ)": -0.16, "r²SCAN": -0.02}, {"member": "H₂O", "note": "In 5 of 5 cells, r²SCAN+rVV10 gives -1.40, -1.45, -0.91, -1.57 and -1.58. Doubts: the gas sometimes reacted with the film in DFT.", "r²SCAN+rVV10": -1.45, "rev-vdW-DF2": -1.2, "PBE0-D3(BJ)": -1.36, "r²SCAN": -1.23}, {"member": "N₂", "note": "In 5 of 5 cells, r²SCAN+rVV10 gives 0.01, -0.28, 0.40, 0.25 and 0.27.", "r²SCAN+rVV10": 0.25, "rev-vdW-DF2": 0.48, "PBE0-D3(BJ)": 0.28, "r²SCAN": 0.56}, {"member": "O₂", "note": "In 5 of 5 cells, r²SCAN+rVV10 gives -0.10, -0.31, 0.29, -0.01 and 0.10.", "r²SCAN+rVV10": -0.01, "rev-vdW-DF2": 0.24, "PBE0-D3(BJ)": 0.23, "r²SCAN": 0.29}], "agreement": {"margin": 0.05, "all methods but r²SCAN": {"on_each_member's_sign": {"agree": 5, "disagree": 0, "too_close_to_tell": 3}, "on_each_pair's_order": {"agree": 23, "disagree": 1, "too_close_to_tell": 4}}, "all methods": {"on_each_member's_sign": {"agree": 4, "disagree": 0, "too_close_to_tell": 4}, "on_each_pair's_order": {"agree": 23, "disagree": 1, "too_close_to_tell": 4}}, "rev-vdW-DF2 against r²SCAN+rVV10": {"on_each_member's_sign": {"agree": 5, "disagree": 0, "too_close_to_tell": 3}, "on_each_pair's_order": {"agree": 24, "disagree": 0, "too_close_to_tell": 4}, "mean_difference": 0.169, "mean_absolute_difference_as_percent_of_the_mean_size": 48.0, "mean_absolute_difference_in_changes_between_members_as_percent_of_their_mean_size": 16.1}, "PBE0-D3(BJ) against r²SCAN+rVV10": {"on_each_member's_sign": {"agree": 5, "disagree": 0, "too_close_to_tell": 3}, "on_each_pair's_order": {"agree": 23, "disagree": 1, "too_close_to_tell": 4}, "mean_difference": 0.0625, "mean_absolute_difference_as_percent_of_the_mean_size": 21.4, "mean_absolute_difference_in_changes_between_members_as_percent_of_their_mean_size": 16.5}, "r²SCAN against r²SCAN+rVV10": {"on_each_member's_sign": {"agree": 4, "disagree": 0, "too_close_to_tell": 4}, "on_each_pair's_order": {"agree": 24, "disagree": 0, "too_close_to_tell": 4}, "mean_difference": 0.219, "mean_absolute_difference_as_percent_of_the_mean_size": 62.3, "mean_absolute_difference_in_changes_between_members_as_percent_of_their_mean_size": 19.8}}}, {"quantity": "the barrier to permeation, which is the highest energy on the lowest endless path minus the free gas's, in eV", "methods_and_checks": ["Plane-wave PAW DFT in VASP 6.6.1, at Γ, as medians over up to five periodic amorphous cells of about 100 to 150 atoms, each with one whole, neutral molecule or atom of the gas. The cells were quenched by a learned potential, or built by bond switching with an assumed chemistry, and then relaxed by DFT. A learned potential proposed the sites and paths, with N₂ standing in for O₂ and NO, and r²SCAN+rVV10 converged those that decide. The other methods are single points at its structures, and r²SCAN alone lacks long-range dispersion. There is no zero-point or thermal term. Only the whole gas is followed. One that reacts with a film may be held more tightly, or pass through in another form, which these values leave out. r²SCAN+rVV10's medians, with zero-point energy, were compared with measurements by marks that were set beforehand. Plain, melt-quenched amorphous SiO₂ passes, against silica glass. For He, Ne, H₂, O₂, Ar and N₂ the barriers to diffusion are off by 0.11 eV (14%) on average, and the permeabilities, at 200 to 1,000 °C, by a factor of 5. With Kr too, the permeabilities' activation energies are off by 0.16 eV (19%). Ar's barriers are too high, and O₂'s and N₂'s too low. SiO₂ of ordinary density that was built by bond switching is too open: its permeabilities are about 30 times too high, and their activation energies just miss their mark of 25%. A looser set of four barriers to diffusion, whose real films may differ from these cells, is off by 44%, and misses its mark of 35%. He's in amorphous ZrSiO₄ is within 1%, and water's is too low by under 10% in SiO₂ and by about a quarter in porous SiCOH, but H₂'s in hydrogenated carbon is six times too high. Against membranes that probably have pores or defects, with no mark, the activation energies of He and H₂ in SiC:H are six to eight times too high, and in the most methylated SiCOH, He's is about 20% too high and CO₂'s a third of the measured one. So a deposited film may pass a gas far more easily than these cells do. No other member was checked."], "members": [{"member": "He", "note": "In 5 of 5 cells, r²SCAN+rVV10 gives 0.99, 0.76, 1.10, 1.12 and 0.77.", "r²SCAN+rVV10": 0.99, "rev-vdW-DF2": 1.06, "PBE0-D3(BJ)": 1.0, "r²SCAN": 1.05}, {"member": "Ne", "note": "In 5 of 5 cells, r²SCAN+rVV10 gives 1.72, 1.31, 1.63, 1.90 and 1.30. Doubts: the film settled round the gas.", "r²SCAN+rVV10": 1.63, "rev-vdW-DF2": 1.89, "PBE0-D3(BJ)": 1.72, "r²SCAN": 1.75}, {"member": "Ar", "note": "In 5 of 5 cells, r²SCAN+rVV10 gives 3.82, 2.74, 3.40, 3.89 and 3.11. Doubts: a lower path may have been missed; a cell's value may be too low.", "r²SCAN+rVV10": 3.4, "rev-vdW-DF2": 3.56, "PBE0-D3(BJ)": 3.38, "r²SCAN": 3.67}, {"member": "Kr", "note": "In 5 of 5 cells, r²SCAN+rVV10 gives 4.19, 4.12, 4.29, 4.40 and 3.89. Doubts: a lower path may have been missed; the film settled round the gas; a cell's value may be too low.", "r²SCAN+rVV10": 4.19, "rev-vdW-DF2": 4.32, "PBE0-D3(BJ)": 4.11, "r²SCAN": 4.51}, {"member": "H₂", "note": "In 5 of 5 cells, r²SCAN+rVV10 gives 1.31, 0.94, 1.32, 1.46 and 0.96. Doubts: the film settled round the gas; a lower path may have been missed.", "r²SCAN+rVV10": 1.31, "rev-vdW-DF2": 1.36, "PBE0-D3(BJ)": 1.21, "r²SCAN": 1.41}, {"member": "H₂O", "note": "In 5 of 5 cells, r²SCAN+rVV10 gives 1.47, 0.52, 1.20, 1.52 and 0.94. Doubts: the gas sometimes reacted with the film in DFT; a lower path may have been missed; a cell's value may be too low; in DFT the gas reacts on its path.", "r²SCAN+rVV10": 1.2, "rev-vdW-DF2": 1.42, "PBE0-D3(BJ)": 1.27, "r²SCAN": 1.44}, {"member": "N₂", "note": "In 5 of 5 cells, r²SCAN+rVV10 gives 3.29, 2.90, 2.99, 3.52 and 2.66. Doubts: a lower path may have been missed; the film settled round the gas; a cell's value may be too low.", "r²SCAN+rVV10": 2.99, "rev-vdW-DF2": 3.13, "PBE0-D3(BJ)": 3.13, "r²SCAN": 3.3}, {"member": "O₂", "note": "In 5 of 5 cells, r²SCAN+rVV10 gives 2.77, 2.04, 2.62, 2.97 and 2.34. Doubts: a lower path may have been missed; the film settled round the gas; the gas is partly an ion.", "r²SCAN+rVV10": 2.62, "rev-vdW-DF2": 2.76, "PBE0-D3(BJ)": 2.91, "r²SCAN": 2.91}], "agreement": {"margin": 0.05, "all methods but r²SCAN": {"on_each_member's_sign": {"agree": 8, "disagree": 0}, "on_each_pair's_order": {"agree": 27, "disagree": 1}}, "all methods": {"on_each_member's_sign": {"agree": 8, "disagree": 0}, "on_each_pair's_order": {"agree": 27, "disagree": 1}}, "rev-vdW-DF2 against r²SCAN+rVV10": {"on_each_member's_sign": {"agree": 8, "disagree": 0}, "on_each_pair's_order": {"agree": 27, "disagree": 1}, "mean_difference": 0.146, "mean_absolute_difference_as_percent_of_the_mean_size": 6.4, "mean_absolute_difference_in_changes_between_members_as_percent_of_their_mean_size": 5.9}, "PBE0-D3(BJ) against r²SCAN+rVV10": {"on_each_member's_sign": {"agree": 8, "disagree": 0}, "on_each_pair's_order": {"agree": 27, "disagree": 1}, "mean_difference": 0.05, "mean_absolute_difference_as_percent_of_the_mean_size": 4.4, "mean_absolute_difference_in_changes_between_members_as_percent_of_their_mean_size": 10.7}, "r²SCAN against r²SCAN+rVV10": {"on_each_member's_sign": {"agree": 8, "disagree": 0}, "on_each_pair's_order": {"agree": 27, "disagree": 0, "too_close_to_tell": 1}, "mean_difference": 0.214, "mean_absolute_difference_as_percent_of_the_mean_size": 9.3, "mean_absolute_difference_in_changes_between_members_as_percent_of_their_mean_size": 8.6}}}, {"quantity": "the barrier to diffusion, which is the highest energy on the lowest endless path minus the lowest site's, in eV", "methods_and_checks": ["Plane-wave PAW DFT in VASP 6.6.1, at Γ, as medians over up to five periodic amorphous cells of about 100 to 150 atoms, each with one whole, neutral molecule or atom of the gas. The cells were quenched by a learned potential, or built by bond switching with an assumed chemistry, and then relaxed by DFT. A learned potential proposed the sites and paths, with N₂ standing in for O₂ and NO, and r²SCAN+rVV10 converged those that decide. The other methods are single points at its structures, and r²SCAN alone lacks long-range dispersion. There is no zero-point or thermal term. Only the whole gas is followed. One that reacts with a film may be held more tightly, or pass through in another form, which these values leave out. r²SCAN+rVV10's medians, with zero-point energy, were compared with measurements by marks that were set beforehand. Plain, melt-quenched amorphous SiO₂ passes, against silica glass. For He, Ne, H₂, O₂, Ar and N₂ the barriers to diffusion are off by 0.11 eV (14%) on average, and the permeabilities, at 200 to 1,000 °C, by a factor of 5. With Kr too, the permeabilities' activation energies are off by 0.16 eV (19%). Ar's barriers are too high, and O₂'s and N₂'s too low. SiO₂ of ordinary density that was built by bond switching is too open: its permeabilities are about 30 times too high, and their activation energies just miss their mark of 25%. A looser set of four barriers to diffusion, whose real films may differ from these cells, is off by 44%, and misses its mark of 35%. He's in amorphous ZrSiO₄ is within 1%, and water's is too low by under 10% in SiO₂ and by about a quarter in porous SiCOH, but H₂'s in hydrogenated carbon is six times too high. Against membranes that probably have pores or defects, with no mark, the activation energies of He and H₂ in SiC:H are six to eight times too high, and in the most methylated SiCOH, He's is about 20% too high and CO₂'s a third of the measured one. So a deposited film may pass a gas far more easily than these cells do. No other member was checked."], "members": [{"member": "He", "note": "In 5 of 5 cells, r²SCAN+rVV10 gives 0.96, 0.79, 1.01, 1.15 and 0.76.", "r²SCAN+rVV10": 0.96, "rev-vdW-DF2": 1.0, "PBE0-D3(BJ)": 0.96, "r²SCAN": 0.97}, {"member": "Ne", "note": "In 5 of 5 cells, r²SCAN+rVV10 gives 1.76, 1.45, 1.54, 2.04 and 1.35. Doubts: the film settled round the gas.", "r²SCAN+rVV10": 1.54, "rev-vdW-DF2": 1.64, "PBE0-D3(BJ)": 1.5, "r²SCAN": 1.54}, {"member": "Ar", "note": "In 5 of 5 cells, r²SCAN+rVV10 gives 3.64, 2.80, 2.71, 3.64 and 2.69. Doubts: a lower path may have been missed; a cell's value may be too low.", "r²SCAN+rVV10": 2.8, "rev-vdW-DF2": 2.84, "PBE0-D3(BJ)": 2.75, "r²SCAN": 2.8}, {"member": "Kr", "note": "In 5 of 5 cells, r²SCAN+rVV10 gives 3.85, 4.10, 3.18, 3.77 and 3.13. Doubts: a lower path may have been missed; the film settled round the gas; a cell's value may be too low.", "r²SCAN+rVV10": 3.77, "rev-vdW-DF2": 3.59, "PBE0-D3(BJ)": 3.72, "r²SCAN": 3.77}, {"member": "H₂", "note": "In 5 of 5 cells, r²SCAN+rVV10 gives 1.45, 1.09, 1.29, 1.60 and 1.05. Doubts: the film settled round the gas; a lower path may have been missed.", "r²SCAN+rVV10": 1.29, "rev-vdW-DF2": 1.42, "PBE0-D3(BJ)": 1.22, "r²SCAN": 1.27}, {"member": "H₂O", "note": "In 5 of 5 cells, r²SCAN+rVV10 gives 2.87, 1.97, 2.11, 3.09 and 2.52. Doubts: the gas sometimes reacted with the film in DFT; a lower path may have been missed; a cell's value may be too low; in DFT the gas reacts on its path.", "r²SCAN+rVV10": 2.52, "rev-vdW-DF2": 2.14, "PBE0-D3(BJ)": 2.6, "r²SCAN": 2.58}, {"member": "N₂", "note": "In 5 of 5 cells, r²SCAN+rVV10 gives 3.28, 3.18, 2.59, 3.26 and 2.38. Doubts: a lower path may have been missed; the film settled round the gas; a cell's value may be too low.", "r²SCAN+rVV10": 3.18, "rev-vdW-DF2": 3.17, "PBE0-D3(BJ)": 3.24, "r²SCAN": 3.21}, {"member": "O₂", "note": "In 5 of 5 cells, r²SCAN+rVV10 gives 2.87, 2.35, 2.33, 2.98 and 2.24. Doubts: a lower path may have been missed; the film settled round the gas; the gas is partly an ion.", "r²SCAN+rVV10": 2.35, "rev-vdW-DF2": 2.44, "PBE0-D3(BJ)": 2.55, "r²SCAN": 2.35}], "agreement": {"margin": 0.05, "all methods but r²SCAN": {"on_each_member's_sign": {"agree": 8, "disagree": 0}, "on_each_pair's_order": {"agree": 27, "disagree": 1}}, "all methods": {"on_each_member's_sign": {"agree": 8, "disagree": 0}, "on_each_pair's_order": {"agree": 27, "disagree": 1}}, "rev-vdW-DF2 against r²SCAN+rVV10": {"on_each_member's_sign": {"agree": 8, "disagree": 0}, "on_each_pair's_order": {"agree": 27, "disagree": 1}, "mean_difference": -0.0213, "mean_absolute_difference_as_percent_of_the_mean_size": 5.3, "mean_absolute_difference_in_changes_between_members_as_percent_of_their_mean_size": 15.9}, "PBE0-D3(BJ) against r²SCAN+rVV10": {"on_each_member's_sign": {"agree": 8, "disagree": 0}, "on_each_pair's_order": {"agree": 27, "disagree": 0, "too_close_to_tell": 1}, "mean_difference": 0.0163, "mean_absolute_difference_as_percent_of_the_mean_size": 3.0, "mean_absolute_difference_in_changes_between_members_as_percent_of_their_mean_size": 8.8}, "r²SCAN against r²SCAN+rVV10": {"on_each_member's_sign": {"agree": 8, "disagree": 0}, "on_each_pair's_order": {"agree": 28, "disagree": 0}, "mean_difference": 0.01, "mean_absolute_difference_as_percent_of_the_mean_size": 0.7, "mean_absolute_difference_in_changes_between_members_as_percent_of_their_mean_size": 2.2}}}]}